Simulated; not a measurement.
{"formula": "C32H30Mn2N2O10", "space_group": "P-1", "property": "effective masses", "method": {"name": "r²SCAN+rVV10 without spin–orbit coupling or phonons, as the bare bands' conductivity masses, averaged over each edge's carriers at 300 K", "program": "The DFT code and BoltzTraP2 26.3.1"}, "notes": ["A carrier's mass is the harmonic mean over directions.", "The distance to the next band is the least at one k-point, among the states within 0.1 eV of the edge.", "The moments are held in their order, which a real crystal may have lost at 300 K. Another order, even of nearly the same energy, can halve or double a heavy mass.", "Values are capped at 50 mₑ. A heavier mass is only rough, and the interpolation's noise can make it far too light.", "Coordinates of k are in the reciprocal axes of the conventional cell.", "The remaining notes are on the crystal's structure and ground state.", "Without a U, the gap in r²SCAN+rVV10 of a compound with moments on an open d shell can be several times too narrow.", "r²SCAN+rVV10 can choose the wrong magnetic order, or give one to a crystal that really has none."], "caution": "Some of these results are doubtful; see the notes after them.", "values": {"electron_mass_mₑ": "over 50", "electron_masses_by_direction_mₑ": {"at 2° from b": 40, "at 11° from the normal to the bc plane": "over 50", "normal to the ab plane": "over 50"}, "electron_mass_within_layers_mₑ": "over 50", "electron_density_of_states_mass_mₑ": 16, "effective_density_of_conduction_states_at_300_K_per_cm3": 1.7e+21, "conduction_bottom_at": "zone-boundary point k = (0.5, 0.5, 0.5)", "distance_to_the_next_conduction_band_of_its_spin_eV": 1.49, "hole_mass_mₑ": "over 50", "hole_masses_by_direction_mₑ": {"at 13° from the normal to the bc plane": "over 50", "at 7° from b": "over 50", "normal to the ab plane": "over 50"}, "hole_mass_within_layers_mₑ": "over 50", "hole_density_of_states_mass_mₑ": 17, "effective_density_of_valence_states_at_300_K_per_cm3": 1.8e+21, "valence_top_at": "zone-boundary point k = (0, 0.5, 0.5)", "distance_to_the_next_valence_band_of_its_spin_eV": 0.49}, "structure": {"cell": {"a": 7.583, "b": 8.044, "c": 13.538, "alpha": 77.2, "beta": 74.75, "gamma": 63.5}, "sites": [["N", "2i", 0.0095, 0.1389, 0.3007], ["H", "2i", 0.0782, 0.4601, 0.5956], ["H", "2i", 0.1258, 0.3643, 0.937], ["H", "2i", 0.148, 0.9077, 0.7853], ["H", "2i", 0.1176, 0.0342, 0.0594], ["H", "2i", 0.1915, 0.3865, 0.7458], ["H", "2i", 0.1765, 0.4773, 0.4075], ["H", "2i", 0.2017, 0.6315, 0.9627], ["H", "2i", 0.1923, 0.1801, 0.3734], ["H", "2i", 0.3485, 0.7401, 0.3006], ["H", "2i", 0.3798, 0.9516, 0.9444], ["H", "2i", 0.4491, 0.6226, 0.0539], ["H", "2i", 0.4013, 0.1573, 0.568], ["H", "2i", 0.4706, 0.131, 0.2258], ["H", "2i", 0.4544, 0.3179, 0.5845], ["H", "2i", 0.4658, 0.348, 0.8052], ["Mn", "2i", 0.241, 0.8323, 0.5637], ["C", "2i", -0.0078, 0.0994, 0.2132], ["C", "2i", 0.0143, 0.3719, 0.8977], ["C", "2i", 0.0172, 0.2368, 0.5751], ["C", "2i", 0.0522, 0.3821, 0.7908], ["C", "2i", 0.0446, 0.585, 0.3781], ["C", "2i", 0.0888, 0.6079, 0.2615], ["C", "2i", 0.1418, 0.0671, 0.1267], ["C", "2i", 0.1687, 0.6258, 0.0462], ["C", "2i", 0.18, 0.1495, 0.3021], ["C", "2i", 0.2702, 0.6132, 0.2045], ["C", "2i", 0.3082, 0.6192, 0.0976], ["C", "2i", 0.3225, 0.0738, 0.1285], ["C", "2i", 0.3376, 0.1194, 0.2188], ["C", "2i", 0.4188, 0.6231, 0.2547], ["C", "2i", 0.4681, 0.5495, 0.6772], ["C", "2i", 0.4935, 0.0308, 0.0438], ["O", "2i", 0.1074, 0.7788, 0.4632], ["O", "2i", 0.1931, 0.1104, 0.5779], ["O", "2i", 0.378, 0.5276, 0.6169], ["O", "2i", 0.4559, 0.708, 0.6821], ["O", "2i", 0.487, 0.8085, 0.438]], "relaxed_in": "r²SCAN+rVV10", "starting_structure": "a measured one from the Crystallography Open Database"}, "ground_state": {"method": "r²SCAN+rVV10", "program": "dft", "energy_above_hull_meV_per_atom": 156, "magnetic_order": "antiferromagnetic"}, "notes_on_the_results": {"notes": ["The conduction band comes within 0.02 eV of its bottom at the zone-boundary point k = (0, 0.5, 0.5) too.", "Electrons, whose edge lies at the zone-boundary point k = (0.5, 0.5, 0.5): 40.4 mₑ at 2° from b, 60 at 11° from the normal to the bc plane and 2900 normal to the ab plane, with a harmonic mean of 72. Within the layers the mass runs from 51 mₑ at 2° from [1−10] to 810 at 12° from the normal to the ab plane, with a harmonic mean of 96. Their band comes within 0.02 eV of that edge at the zone-boundary point k = (0, 0.5, 0.5), where the gap counts as direct. Their density-of-states mass, with all bands and valleys, is 16.4 mₑ. At the edge's own wavevector, the next band of its spin lies 1.51 eV higher. Among the states within 0.1 eV of the edge, that vertical distance falls to about 1.49 eV.", "Holes, whose edge lies at the zone-boundary point k = (0, 0.5, 0.5): 77 mₑ at 13° from the normal to the bc plane, 210 at 7° from b and 25000 normal to the ab plane, with a harmonic mean of 170. Within the layers the mass runs from 88 mₑ at 4° from [1−10] to 3700 at 13° from the normal to the ab plane, with a harmonic mean of 170. Their density-of-states mass, with all bands and valleys, is 17.0 mₑ. At the edge's own wavevector, the next band of its spin lies 0.51 eV lower. Among the states within 0.1 eV of the edge, that vertical distance falls to about 0.49 eV.", "The gap of these bands, 1.02 eV, is well under HSE06's, 2.62, so their edges may be other states than the real ones, or have other shapes.", "The remaining notes are on the crystal's structure and ground state.", "Its volume ends 6% smaller than in the measured structure from which it began. The calculation leaves out thermal and zero-point expansion."], "on_the_method": {"known_error": "We have no test on magnets or on bands as narrow as its electrons' and holes', whose masses depend strongly on the functional, and whose real carriers often hop as small polarons."}}, "run_times": {"this_property": ["r²SCAN+rVV10 single point with band energies, 5 runs (76 atoms, 60 k-points, spin-polarised): from 93 s (bands at 1 k-point) to 8.1 min (bands at 320 k-points) on 16 vCPUs (AMD EPYC), summing to 21 min.", "BoltzTraP2, band interpolation and Boltzmann transport (76 atoms, 4 bands, 46 irreducible k-points): 2 s on 4 vCPUs (Intel Xeon).", "Together these used 5.7 vCPU-hours."]}}